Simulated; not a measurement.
{"formula": "RbBaPO4", "space_group": "Pnma", "property": "lattice thermal conductivity", "of": {"temperature_K": 300}, "method": {"name": "the phonons' Boltzmann equation with three-phonon, four-phonon and isotope scattering, and wave-like tunnelling between branches, on forces from r²SCAN", "program": "The DFT code, and phono3py 4.13, with our own scripts for the force constants, the four-phonon rates and the isotopes' scattering", "known_error": "In our test of r²SCAN near 300 K on 44 crystals that are bonded in three dimensions, it lay typically 13% above single crystals' measured values and 50% above polycrystals', and one in ten was off by a factor of 2. Our first tests had four-phonon rates from the quartic constants alone. With this record's method, on r²SCAN's or r²SCAN+rVV10's forces from the DFT code, 68 crystals' conductivities near 300 K lay a median of 12% above their measured values, and missed them by a factor of 1.3 on average. Most of those have no molecular ion."}, "notes": ["The crystal is taken as perfectly ordered, and any mixing of its elements on one kind of site, as in a solid solution, would usually lower the conductivity, and greatly if their masses differ widely.", "The conductivity is a mean over directions, for the perfect lattice as it is at 0 K, whether or not that survives to this temperature.", "The force constants were fitted to the forces in 50 randomly displaced supercells, with Born charges found by perturbation theory with r²SCAN.", "The strongest bonds set the cubic forces' share, which says little of a loosely held atom.", "The carriers' medians are weighted by the heat that each mode carries, and that of the free path needn't be the product of the other two. These medians follow whichever modes still carry the heat, so more scattering can raise them.", "Branches are counted from the lowest at each wavevector.", "The phonons' mesh has 225 wavevectors, and a listed mode's share of the heat is that of all its equivalent wavevectors together. The modes nearest Γ also stand for the longer waves that the mesh misses, so their shares, and those of the lowest frequencies, depend on the mesh.", "Tunnelling between branches is in the conductivity, and is left out of the shares of the heat and of the medians.", "An element's sites are numbered in the order in which the structure lists them.", "Wavevectors q are in the reciprocal axes of the conventional cell.", "The remaining notes are on the crystal's structure and ground state.", "The gap in r²SCAN is typically 20 to 30% too narrow, by our tests."], "structure": {"cell": {"a": 7.832, "b": 5.734, "c": 10.082}, "sites": [["Rb", "4c", 0.1562, 0.25, 0.0872], ["Ba", "4c", 0.4946, 0.25, 0.8067], ["P", "4c", 0.2319, 0.25, 0.4158], ["O", "4c", 0.0342, 0.25, 0.4168], ["O", "4c", 0.2994, 0.25, 0.5606], ["O", "8d", 0.2042, 0.5285, 0.8436]], "relaxed_in": "r²SCAN", "starting_structure": "a calculated one from the Materials Project"}, "values": {"conductivity_W_per_m_K": 1.3, "conductivity_by_axis_W_per_m_K": {"a": 1.4, "b": 1.3, "c": 1.1}, "isotopically_pure_conductivity_W_per_m_K": 1.3, "conductivity_in_100_nm_grains_W_per_m_K": 1.1, "conductivity_by_axis_within_one_100_nm_grain_W_per_m_K": {"a": 1.2, "b": 1.2, "c": 0.93}, "frequency_below_which_heat_is_carried_in_100_nm_grains_cm-1": {"50%": 52, "90%": 192}, "percent_of_heat_by_the_lowest_three_branches_in_100_nm_grains": 57, "lattice_thermal_diffusivity_mm2_per_s": 0.68, "isochoric_heat_capacity_MJ_per_m3_K": 1.89, "heat_carriers": {"median_free_path_nm": 10, "median_speed_km_per_s": 2.1, "median_lifetime_ps": 4.6, "percent_of_heat_capacity_that_carries_half_the_heat": 1.1}, "frequency_below_which_heat_is_carried_cm-1": {"50%": 48, "90%": 181}, "percent_of_heat_by_frequency_cm-1": {"0 to 25": 13, "25 to 50": 42, "50 to 75": 16, "75 to 100": 7, "100 to 125": 7, "125 to 150": 2, "150 to 175": 2, "175 to 200": 3, "200 to 225": 3, "over 225": 5}, "percent_of_heat_by_branch": {"1": 21, "2": 22, "3": 21, "4": 3, "5": 2, "6": 1, "7 to 84": 31}, "modes_that_carry_the_most_heat": [{"branch": 3, "at": "q = (0, 0, 1/5)", "equivalent_wavevectors": 2, "frequency_cm-1": 30, "speed_km_per_s": 4.2, "lifetime_ps": 18, "percent_of_heat": 3.9}, {"branch": 3, "at": "q = (1/5, 0, 0)", "equivalent_wavevectors": 2, "frequency_cm-1": 38, "speed_km_per_s": 4.3, "lifetime_ps": 11, "percent_of_heat": 3.6}, {"branch": 3, "at": "q = (1/5, 1/9, 0)", "equivalent_wavevectors": 4, "frequency_cm-1": 48, "speed_km_per_s": 4.2, "lifetime_ps": 6.8, "percent_of_heat": 3.2}, {"branch": 3, "at": "q = (1/5, 0, 1/5)", "equivalent_wavevectors": 4, "frequency_cm-1": 46, "speed_km_per_s": 3.6, "lifetime_ps": 7.6, "percent_of_heat": 2.5}, {"branch": 2, "at": "q = (0, 1/9, 0)", "equivalent_wavevectors": 2, "frequency_cm-1": 17, "speed_km_per_s": 2.6, "lifetime_ps": 29, "percent_of_heat": 2.3}, {"branch": 1, "at": "q = (0, 1/9, 1/5)", "equivalent_wavevectors": 4, "frequency_cm-1": 23, "speed_km_per_s": 2.4, "lifetime_ps": 16, "percent_of_heat": 2.0}, {"branch": 3, "at": "q = (1/5, 1/9, 1/5)", "equivalent_wavevectors": 8, "frequency_cm-1": 53, "speed_km_per_s": 3.1, "lifetime_ps": 4.6, "percent_of_heat": 1.9}, {"branch": 3, "at": "q = (0, 1/9, 0)", "equivalent_wavevectors": 2, "frequency_cm-1": 30, "speed_km_per_s": 4.5, "lifetime_ps": 7.8, "percent_of_heat": 1.9}], "heat_capacity_weighted_anharmonic_linewidth_percent_of_frequency": 2.7, "cubic_forces_at_classical_thermal_displacements_percent_of_harmonic": 14, "four_phonon_percent_of_heat_carrying_phonons_scattering": 8, "tunnelling_percent_of_conductivity": 17}, "ground_state": {"method": "r²SCAN", "program": "dft", "energy_above_hull_meV_per_atom": 0, "magnetic_order": "none"}, "notes_on_the_results": {"notes": ["The isotopes' scattering is by Tamura's formula, with each atom's density of modes from our own sum over 11,904 wavevectors, in place of phono3py's widths.", "The four-phonon rates are our own sum of the golden rule. Beside the quartic constants, their amplitude has the cubic ones in second order, which cancel much of the quartic term where stiff bonds swing.", "Resonances, which the three-phonon rates already count, are subtracted from the four-phonon ones, and a rate that then falls below zero is set to zero.", "The conductivity would be 9% higher without four-phonon scattering, and unchanged in the relaxation-time approximation.", "Our own correction for the longest sound waves, which phono3py's mesh samples poorly, gives 13% of the conductivity.", "The grains' walls are taken to scatter every phonon. The conductivity in grains includes 0.21 W/(m K) of tunnelling, which was calculated again with the walls' scattering added to the modes' widths. The values by axis within one grain include tunnelling.", "Tunnelling isn't calculated again for the mean values without four-phonon scattering and with one isotope of each element, but is held at 0.21 W/(m K).", "By the fitted force constants, the lowest optical mode at Γ is 55 cm⁻¹, moving the atoms mostly along b, with 51% of its kinetic energy on Ba, 34% on O (23% on O1 and 10% on O3) and 11% on Rb; and the lowest mode of the waves that double the cell, at q = (0, 0, 1/2), is 37 cm⁻¹, moving the atoms mostly along a, with 42% of its kinetic energy on Ba, 31% on Rb and 18% on O (10% on O3). Under 40 cm⁻¹ the fit can be off by tens of cm⁻¹, and can hide a weak instability. A mode can be low because its atoms are heavy, so these shares needn't show which atom is held most loosely.", "A separate calculation of its harmonic spectrum, by frozen waves, found no imaginary mode at its own wavevectors."]}, "run_times": {"this_property": ["Drawing of randomly displaced supercells: 3 s on 4 vCPUs (AMD EPYC).", "r²SCAN single point, 54 runs: from 7 s (84 atoms, 3 k-points) to 39 s (140 atoms, 6 k-points) on 16 vCPUs (AMD EPYC), summing to 17 min.", "r²SCAN DFPT permittivity and Born charges with their ground state (28 atoms, 24 k-points, further k-points of its own for the field's response): 24 s on 16 vCPUs (AMD EPYC).", "phono3py and our own script, phonon Boltzmann transport with three-phonon scattering and randomly sampled four-phonon processes, after a fit of force constants to given forces (28 atoms, 225 three-phonon q-points): 15 min on 16 vCPUs (AMD EPYC).", "Together these used 8.7 vCPU-hours."]}}